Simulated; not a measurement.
{"formula": "Mg5Ga4Al", "space_group": "P4/mmm", "property": "relaxed structure and formation energy", "method": {"name": "r²SCAN", "program": "dft", "known_error": "On alloys and other crystals with few anions or none in our tests, it missed measured formation enthalpies by 0.05 eV per atom and volumes by 1.5% on average. Its competing phases and elements may have used any of our builds. Put on one zero, their energies agreed within 0.13 meV per atom in nine of ten, but about one magnetic run in fifty ended in another state."}, "notes": ["The hull is built from a list of measured and predicted phases of these elements, in the same method. Most of those were relaxed by a learned potential and then loosely by DFT, which in a few left the potential's cell as it was.", "The states at the Fermi level are averaged over about 0.1 eV.", "A label such as Mg1 counts that element's sites, in the structure's order.", "The formation energy is relative to hcp Mg, α-Ga and fcc Al.", "Our list of phases has no other structure of this formula, so none was compared."], "caution": "Some of these results are doubtful; see the notes after them.", "values": {"formation_energy_eV_per_atom": -0.1, "energy_above_hull_meV_per_atom": 51, "cohesive_energy_eV_per_atom": 2.45, "band_gap_eV": 0.0, "states_at_fermi_level_per_eV_per_atom": 0.34, "unenhanced_sommerfeld_coefficient_mJ_per_K2_per_mol_of_atoms": 0.79, "density_g_per_cm3": 3.84, "volume_Å3_per_atom": 18.47, "magnetic_order": "none", "dimensions_of_bonding": 3, "is_polar": false, "nearest_neighbours_Å": {"Mg–Ga": 2.94, "Al–Al": 2.99}, "neighbours": {"Mg1": "8 Ga at 2.94 Å and 4 Mg at 2.99 Å [cuboctahedron]", "Mg2": "8 Ga at 2.94 Å and 4 Mg at 2.99 Å [cuboctahedron]", "Mg3": "4 Ga at 2.95 Å, 4 Mg at 2.99 Å and 4 Al at 3.01 Å [cuboctahedron]", "Ga1": "8 Mg at 2.94 Å and 4 Ga at 2.99 Å [cuboctahedron]", "Ga2": "8 Mg (4 at 2.94 and 4 at 2.95 Å) and 4 Ga at 2.99 Å [cuboctahedron]", "Al": "4 Al at 2.99 Å and 8 Mg at 3.01 Å [cuboctahedron]"}, "lowest_mixture_of_other_formulas": [{"formula": "MgGa", "space_group": "Cmcm", "share_of_atoms": 0.4, "formation_energy_eV_per_atom": -0.173, "structure_is_by_analogy": true}, {"formula": "Mg2Ga", "space_group": "P-62c", "share_of_atoms": 0.3, "formation_energy_eV_per_atom": -0.154, "structure_is_from": "the Materials Project"}, {"formula": "MgGaAl", "space_group": "Pnma", "share_of_atoms": 0.3, "formation_energy_eV_per_atom": -0.119, "structure_is_from": "Alexandria"}], "energy_above_that_mixture_meV_per_atom": 51}, "structure": {"cell": {"a": 2.993, "c": 20.624}, "sites": [["Mg", "1a", 0, 0, 0], ["Mg", "2g", 0, 0, 0.1978], ["Mg", "2g", 0, 0, 0.3964], ["Ga", "2h", 0.5, 0.5, 0.0989], ["Ga", "2h", 0.5, 0.5, 0.297], ["Al", "1d", 0.5, 0.5, 0.5]], "relaxed_in": "r²SCAN", "before_relaxation": {"source": "a calculated one from the Alexandria database", "space_group": "P4/mmm", "cell": {"a": 3.337, "c": 17.424}, "sites": [["Mg", "1a", 0, 0, 0], ["Mg", "2g", 0, 0, 0.1983], ["Mg", "2g", 0, 0, 0.3973], ["Ga", "2h", 0.5, 0.5, 0.099], ["Ga", "2h", 0.5, 0.5, 0.2989], ["Al", "1d", 0.5, 0.5, 0.5]]}}, "notes_on_the_results": {"notes": ["DFT reaches this structure both by itself and after a learned potential has taken the relaxation's first steps. No distortion of lower symmetry was looked for, except any that an order of spins or orbitals brings, so the crystal may be unstable against one.", "The crystal's relaxation moved far from the starting structure.", "No moments survive from a start with parallel spins."]}, "run_times": {"relaxation_and_ground_state": ["The learned potential PET-MAD, first guess at the structure, which DFT may not use (10 atoms): 17 s on 4 vCPUs (Intel Xeon).", "r²SCAN single point, 5 runs (10 atoms): from 7 s (196 k-points, light settings) to 18 s (512 k-points) on 4 vCPUs (AMD EPYC), summing to 64 s.", "r²SCAN relaxation, 3 runs (10 atoms): from 13 s (98 k-points, 3 steps) to 20 s (72 k-points, 10 steps) on 4 vCPUs (AMD EPYC), summing to 53 s.", "r²SCAN relaxation (10 atoms, 512 k-points, 8 steps): 20 s on 16 vCPUs (AMD EPYC).", "r²SCAN single point with band energies (10 atoms, 242 k-points, bands at 147 k-points): 11 s on 16 vCPUs (AMD EPYC).", "Together these used 17 vCPU-minutes."]}}